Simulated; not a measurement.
{"formula": "Fe(O2)F2", "space_group": "P-1", "property": "orbital make-up of the electronic states", "method": {"name": "r²SCAN+U+rVV10 (U = 2.5 eV on Fe), with Löwdin's projections of the states", "program": "our DFT code", "known_error": "In our tests on eleven compounds of Cr to Ni, VASP's U, which acts on other orbitals than our DFT code's, gave the d states 1 to 9 points more of the valence edge, in one made the lowest empty state another band's, and moved the d states' centre up by up to 0.4 eV and the anion's p down by up to 0.6 in the five where those were compared, while another choice of orbitals often changes a share by 10 to 60% of itself."}, "notes": ["Our DFT code projects the states on free atoms' orbitals, made orthogonal by Löwdin's method, and our own script averages over energy, so counts and shares are approximate.", "A shell's centre is the mean energy of the middle 80% of its filled states, over all its element's atoms, and its marks are the means around their 10% and 90% points. Its count includes its share of the bonds, so a formally empty shell has one too.", "What a shell has below the lowest energy that is counted, as in the 2s bands of N, O and F, is left out, so its count can be short.", "Energies are from the valence-band top, and states are counted down to −12 eV. A shell may have gaps between its marks, so its centre is a mean and needn't be a level. Weight in a distant band can pull a mark far out, and the centre too.", "The U lowers the filled states of the shell that it acts on and raises the empty ones, so these figures depend on its size.", "The shares of the highest filled and the lowest empty state are means over any states that are degenerate with them. Those within 0.3 eV can differ, since a flatter band nearby can outweigh that state.", "The rest of the states lies in shells that aren't named, such as most elements' outer s, or in no orbital, as between the atoms. Most metals' empty p shells aren't projected on, so their neighbours' counts and shares take in part of that weight.", "The remaining notes are on the crystal's structure and ground state.", "In our tests on oxides, the gap in r²SCAN with a U missed measured ones by 0.5 eV on average, and was about as often too wide as too narrow.", "r²SCAN+U+rVV10 can choose the wrong magnetic order, or give one to a crystal that really has none."], "caution": "The crystal's structure or ground state is in some doubt; see the notes after the results.", "values": {"filled_shells": {"Fe 3d": {"electrons_per_atom": 6.1, "centre_eV": -3.35, "lower_mark_eV": -6.6, "upper_mark_eV": -0.4}, "O 2p": {"electrons_per_atom": 3.7, "centre_eV": -5.72, "lower_mark_eV": -8.4, "upper_mark_eV": -1.2}, "F 2p": {"electrons_per_atom": 5.7, "centre_eV": -5.21, "lower_mark_eV": -6.7, "upper_mark_eV": -3.1}}, "shares_within_0.3_eV_of_the_valence_band_top_percent": {"Fe 3d": 93, "F 2p": 5, "O 2p": 1, "the rest": 1}, "shares_within_0.3_eV_of_the_conduction_band_bottom_percent": {"O 2p": 97, "Fe 3d": 1, "the rest": 2}, "shares_of_the_highest_filled_state_percent": {"Fe 3d": 94, "F 2p": 5, "the rest": 1}, "shares_of_the_lowest_empty_state_percent": {"O 2p": 97, "Fe 3d": 1, "the rest": 2}}, "structure": {"cell": {"a": 3.21, "b": 3.226, "c": 7.341, "alpha": 89.88, "beta": 86.01, "gamma": 62.84}, "sites": [["Fe", "1a", 0, 0, 0], ["O", "2i", 0.0782, 0.8831, 0.5652], ["F", "2i", 0.3512, 0.3171, 0.8753]], "relaxed_in": "r²SCAN+U+rVV10 (U = 2.5 eV on Fe)", "starting_structure": "a calculated one from the Alexandria database"}, "ground_state": {"method": "r²SCAN+U+rVV10", "program": "our DFT code", "energy_above_hull_meV_per_atom": 198, "magnetic_order": "antiferromagnetic", "kind_of_order_is_decided_in_this_method": null}, "notes_on_the_results": {"notes": ["The remaining notes are on the crystal's structure and ground state.", "The crystal's relaxation began in space group C2/m with 5 atoms in the primitive cell, and didn't keep that symmetry.", "The crystal holds O₂ or O₃ units that are hardly reduced. They gain from oxygen's fitted energy without having reacted, so it looks more stable than it is.", "The electrons with a U may settle in several states, and this is the lowest that a search found in this cell."]}, "run_times": {"this_property": ["Our DFT code, r²SCAN+U+rVV10 single point with density of states (10 atoms, 160 k-points, 1,360-point k-mesh for the density of states, spin-polarised): 2.7 min on 16 vCPUs (Intel Xeon)."]}}